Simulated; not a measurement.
{"formula": "YbPt3", "space_group": "Pm-3m", "property": "Bader charges", "method": {"name": "r²SCAN, with Bader's analysis of the density", "program": "our DFT code", "known_error": "In our tests on over 100 crystals, our DFT code's and VASP's mean charges of an element differed by 0.01 e in the median, and by about 0.3 e at most, in perchlorates, where our DFT code's match a calculation with all the electrons."}, "notes": ["A Bader charge is not an oxidation state: in a salt it's usually smaller, and in an alloy it also counts how the atoms share the space.", "Our own script averages the atoms' charges, and gives any maximum of the density on a bond between two like atoms of a non-metal or metalloid to those atoms.", "Electrons between the atoms, as in an electride, count as an atom's unless the density has a maximum there.", "The values leave out spin–orbit coupling.", "The remaining notes are on the crystal's structure and ground state.", "A real form can lie above another if it is made at high pressure or temperature. DFT can also misrank two forms, as r²SCAN puts rutile above anatase, and hcp Co above bcc.", "r²SCAN binds trivalent Yb too weakly, by about 0.6 eV for each Yb atom beyond its usual error, and divalent YbCl₂ by 0.4, in our tests against measurement. It also puts Yb's filled 4f levels too high, which narrows the gap of a compound of divalent Yb or closes it.", "r²SCAN can give a metal moments that are too large, or that the real one lacks, and can choose the wrong order."], "structure": {"cell": {"a": 4.069}, "sites": [["Yb", "1a", 0, 0, 0], ["Pt", "3c", 0, 0.5, 0.5]], "relaxed_in": "r²SCAN", "starting_structure": "a measured one from the Crystallography Open Database"}, "values": {"mean_charges_e": {"Yb": 1.59, "Pt": -0.53}, "mean_basin_volumes_Å3": {"Yb": 12.2, "Pt": 18.4}}, "ground_state": {"method": "r²SCAN", "program": "our DFT code", "energy_above_hull_meV_per_atom": 41, "magnetic_order": "antiferromagnetic"}, "notes_on_the_results": {"notes": ["The remaining notes are on the crystal's structure and ground state.", "The crystal lies 41 meV per atom above another structure of this formula, one built by analogy in space group R-3m."]}, "run_times": {"this_property": ["Our DFT code, r²SCAN single point with Bader charges (8 atoms, 1,728 k-points, spin-polarised): 63 s on 16 vCPUs (AMD EPYC)."]}}